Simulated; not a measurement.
{"material": "P4₂/mnm TiO₂(100) on Pm-3m RuAl(100)", "what": "A dielectric film's permittivity, and the inverse capacitance of its ideal interface, calculated in r²SCAN+rVV10", "check_against_measurements": "The interface capacitance from this method failed its check against measurements, so it is only an ideal, abrupt interface's and shouldn't be taken for a real device's. On six measured capacitors it did worse than guessing, being about 60 m²/F too low for two of amorphous Al₂O₃, for which sapphire stood in, and from 7 too low to 9 too high for the others. The permittivities were far better than guessing, but also missed the bars that were set beforehand: the static one through a few crystals with soft modes, and the electronic one narrowly.", "cell": {"method": "Both lattices are from r²SCAN+rVV10 in VASP, and the electrode is strained to fit the film. This is the pair's smallest fit, whose faces needn't be those that would grow. The learned potential PET-MAD, with D3's dispersion, relaxed 32 placings and chose the endings and how the two lie. r²SCAN+rVV10 in our DFT code then relaxed the stack to 0.01 eV/Å, within any symmetry that it nearly had, and with the electrode's last 3 Å held where that potential left it. The DFT runs have no spin. It wasn't searched for unstable modes, and nothing tests whether the two would react.", "film": {"bulk_lattice_lengths_A": [4.587, 4.587, 2.957], "atoms": 60, "thickness_between_outer_atoms_A": 22.5, "plane_at_the_interface_before_relaxing": "2 O"}, "electrode": {"bulk_lattice_lengths_A": [2.979, 2.979, 2.979], "atoms": 24, "thickness_between_outer_atoms_A": 10.2, "plane_at_the_interface_before_relaxing": "3 Ru", "strain_in_the_plane": "+2.7% and −0.7%"}, "shortest_distance_across": "1.99 Å, from the electrode's Ru to the film's O"}, "with_frozen_ions": {"method": "r²SCAN+rVV10, with electrons and then holes drawn in by a charged sheet over the film. The ions are frozen.", "program": "our DFT code", "no_value": "The gate changed the filling of the film's own levels by more than our limit, which is 2% of the added carriers, with both electrons and holes. That says nothing of a real stack's leakage, since this functional's gaps are too narrow and the levels may belong to the film's cut faces."}, "bulk_crystal": {"method": "The dielectric response of the film's bulk crystal in r²SCAN+rVV10, along the film's normal, at 0 K and in a fixed cell", "program": "our DFT code", "known_error": "Against measurements, the electronic value was 5% too high on average (41 crystals). The static one was a median of 5% off (43), but up to 60% too high where a mode is soft, and over three times too high in rutile.", "warnings": ["Some of these results are doubtful; see the notes after them."], "pressure_at_this_lattice_GPa": -1.0, "static_permittivity": 311.0, "electronic_permittivity": 6.61, "notes_on_the_results": {"warnings": ["The static dielectric tensor may be off by 0.2% because a polar mode is soft. Rerun with .accuracy('high') and without any SCF tolerance, then compare the two tensors."]}}, "structure": {"about": "As relaxed above. The first 60 atoms are the film's.", "cell_in_the_plane_A": [[2.957, 0.0], [0.0, 9.175]], "symbols": "O Ti O O Ti O O Ti O O Ti O O Ti O O Ti O O Ti O O Ti O O Ti O O Ti O O Ti O O Ti O O Ti O O Ti O O Ti O O Ti O O Ti O O Ti O O Ti O O Ti O Al Ru Al Ru Al Ru Al Ru Al Ru Al Ru Al Ru Al Ru Al Ru Al Ru Al Ru Al Ru", "positions_A": "2.96 1.68 40.08; 1.48 2.18 39.11; 0.00 3.37 38.32; 1.48 0.98 37.73; 2.96 9.10 36.87; 1.48 3.71 35.98; 0.00 1.42 35.44; 1.48 2.25 34.55; 0.00 3.22 33.66; 1.48 0.92 33.16; 0.00 -0.03 32.27; 1.48 3.70 31.37; 0.00 1.40 30.87; 1.48 2.26 29.96; 0.00 3.20 29.07; 1.48 0.90 28.58; 0.00 -0.04 27.68; 1.48 3.69 26.79; 0.00 1.39 26.29; 1.48 2.28 25.42; 0.00 3.19 24.51; 1.48 0.92 23.98; 0.00 0.00 23.12; 1.48 3.67 22.21; 2.96 1.37 21.64; 1.48 2.25 20.75; 2.96 3.25 19.91; 1.48 1.03 19.28; 2.96 9.06 18.56; 1.48 3.74 17.60; 2.96 6.26 40.08; 1.48 6.77 39.11; 0.00 7.96 38.32; 1.48 5.57 37.73; 2.96 4.52 36.87; 1.48 8.30 35.98; 0.00 6.01 35.44; 1.48 6.83 34.54; 0.00 7.81 33.66; 1.48 5.50 33.15; 0.00 4.54 32.27; 1.48 8.29 31.37; 0.00 5.99 30.87; 1.48 6.86 29.98; 0.00 7.78 29.08; 1.48 5.49 28.58; 0.00 4.58 27.70; 1.48 8.27 26.79; 0.00 5.98 26.28; 1.48 6.85 25.37; 0.00 7.79 24.51; 1.48 5.49 23.98; 0.00 4.53 23.10; 1.48 8.26 22.25; 2.96 5.95 21.68; 1.48 6.88 20.86; 2.96 7.85 20.02; 1.48 5.62 19.31; 2.96 4.61 18.57; 1.48 8.10 17.85; 2.96 7.06 6.00; 1.48 8.59 7.24; 2.96 7.06 8.80; 1.48 8.57 10.26; 2.96 7.05 11.73; 1.48 8.55 13.26; 0.00 7.00 14.80; 1.48 8.96 16.05; 2.96 4.00 6.00; 1.48 5.53 7.24; 2.96 4.00 8.80; 1.48 5.54 10.24; 2.96 4.06 11.70; 1.48 5.56 13.25; 2.96 3.94 14.60; 1.48 5.27 16.15; 2.96 0.94 6.00; 1.48 2.47 7.24; 2.96 0.94 8.80; 1.48 2.47 10.26; 2.96 0.90 11.69; 1.48 2.51 13.12; 2.96 1.03 14.45; 1.48 2.29 16.10"}, "run_times": ["structure search with the learned potential PET-MAD and D3 (84 atoms): 158 s on 16 vCPUs (AMD EPYC).", "r²SCAN+rVV10 relaxation of the stack in our DFT code (84 atoms): 209 s on 16 vCPUs (AMD EPYC).", "r²SCAN+rVV10 gating of the stack with frozen ions in our DFT code, 2 runs (84 atoms): 269 to 278 s each on 16 vCPUs (AMD EPYC).", "r²SCAN+rVV10 dielectric response of the bulk crystal in our DFT code (6 atoms): 30 s on 16 vCPUs (Intel Xeon)."]}